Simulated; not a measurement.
{"formula": "CsGa(SeO3)2", "space_group": "C2/m", "property": "infrared spectrum", "method": {"name": "r²SCAN, from the harmonic vibrations at Γ and the Born charges", "program": "dft", "known_error": "In our tests of r²SCAN on 200 measured infrared and Raman lines of 41 crystals, half of the frequencies were within 1.6% and nine in ten within 7%, soft ones worst, but no intensity was compared with a measurement."}, "notes": ["By symmetry, the optical modes are 34Ag + 23Bg, seen in Raman spectra alone; and 24Au + 36Bu, seen in infrared spectra alone.", "Only a few kinds of bond are examined in naming a mode's motion, so it may also stretch others.", "The lines are at their harmonic, transverse frequencies. Stability away from Γ wasn't calculated. Intensities are areas, averaged over directions and for a mole of the formula as it's written. A relative one has the largest as 100, and is null where symmetry forbids the line. Brackets give the direction of the field that is absorbed. Only the main shares of the kinetic energy are given.", "The remaining notes are on the crystal's structure and ground state.", "The gap in r²SCAN is typically 20 to 30% too narrow, by our tests."], "caution": "Some of these results are doubtful; see the notes after them.", "values": {"infrared_active_lines": 60, "strongest_line_cm-1": 696, "its_intensity_km_per_mol": 1202, "total_intensity_km_per_mol": 5013, "highest_polar_longitudinal_frequency_cm-1": 855, "lines": [{"frequency_cm-1": 16, "symmetry": "Bu (⊥ b)", "relative_intensity": 0, "raman_active": false, "kinetic_energy": "Cs 89%"}, {"frequency_cm-1": 27, "symmetry": "Ag", "relative_intensity": null, "raman_active": true, "kinetic_energy": "Se 31%, Cs 30%, O 24%"}, {"frequency_cm-1": 30, "symmetry": "Bg", "relative_intensity": null, "raman_active": true, "kinetic_energy": "O 77%", "motion": "turns SeO₃ groups"}, {"frequency_cm-1": 33, "symmetry": "Au (∥ b)", "relative_intensity": 0, "raman_active": false, "kinetic_energy": "Cs 95%"}, {"frequency_cm-1": 37, "symmetry": "Au (∥ b)", "relative_intensity": 0, "raman_active": false, "kinetic_energy": "Cs 84%"}, {"frequency_cm-1": 38, "symmetry": "Bu (⊥ b)", "relative_intensity": 0, "raman_active": false, "kinetic_energy": "Cs 87%"}, {"frequency_cm-1": 48, "symmetry": "Au (∥ b)", "relative_intensity": 0, "raman_active": false, "kinetic_energy": "Se 41%, O 34%, Ga 20%", "motion": "shifts SeO₃ groups"}, {"frequency_cm-1": 48, "symmetry": "Bu (⊥ b)", "relative_intensity": 0, "raman_active": false, "kinetic_energy": "Cs 64%, Se 20%"}, {"frequency_cm-1": 52, "symmetry": "Bg", "relative_intensity": null, "raman_active": true, "kinetic_energy": "Cs 35%, O 34%, Se 23%"}, {"frequency_cm-1": 65, "symmetry": "Bu (⊥ b)", "relative_intensity": 0, "raman_active": false, "kinetic_energy": "Cs 74%, Se 16%"}, {"frequency_cm-1": 67, "symmetry": "Ag", "relative_intensity": null, "raman_active": true, "kinetic_energy": "Cs 85%"}, {"frequency_cm-1": 69, "symmetry": "Bg", "relative_intensity": null, "raman_active": true, "kinetic_energy": "O 54%, Cs 28%, Se 17%"}, {"frequency_cm-1": 71, "symmetry": "Bu (⊥ b)", "relative_intensity": 0, "raman_active": false, "kinetic_energy": "Cs 62%, Se 18%"}, {"frequency_cm-1": 72, "symmetry": "Au (∥ b)", "relative_intensity": 0, "raman_active": false, "kinetic_energy": "Cs 46%, Se 29%, O 18%"}, {"frequency_cm-1": 74, "symmetry": "Ag", "relative_intensity": null, "raman_active": true, "kinetic_energy": "Se 40%, O 26%, Ga 21%"}, {"frequency_cm-1": 75, "symmetry": "Bu (⊥ b)", "relative_intensity": 0, "raman_active": false, "kinetic_energy": "Cs 70%, Se 16%"}, {"frequency_cm-1": 85, "symmetry": "Au (∥ b)", "relative_intensity": 0, "raman_active": false, "kinetic_energy": "Se 52%, O 24%, Cs 23%", "motion": "shifts SeO₃ groups"}, {"frequency_cm-1": 86, "symmetry": "Bu (⊥ b)", "relative_intensity": 0, "raman_active": false, "kinetic_energy": "Se 44%, O 22%, Cs 19%", "motion": "shifts SeO₃ groups"}, {"frequency_cm-1": 89, "symmetry": "Au (∥ b)", "relative_intensity": 0, "raman_active": false, "kinetic_energy": "O 56%, Se 32%"}, {"frequency_cm-1": 90, "symmetry": "Bg", "relative_intensity": null, "raman_active": true, "kinetic_energy": "Se 52%, O 37%", "motion": "shifts SeO₃ groups"}, {"frequency_cm-1": 90, "symmetry": "Ag", "relative_intensity": null, "raman_active": true, "kinetic_energy": "Cs 52%, Se 27%, O 18%"}, {"frequency_cm-1": 101, "symmetry": "Bu (⊥ b)", "relative_intensity": 1, "raman_active": false, "kinetic_energy": "Cs 40%, Se 30%, O 22%"}, {"frequency_cm-1": 102, "symmetry": "Bg", "relative_intensity": null, "raman_active": true, "kinetic_energy": "O 42%, Se 24%, Cs 20%"}, {"frequency_cm-1": 103, "symmetry": "Bu (⊥ b)", "relative_intensity": 0, "raman_active": false, "kinetic_energy": "Se 46%, Cs 31%, O 21%", "motion": "shifts SeO₃ groups"}, {"frequency_cm-1": 109, "symmetry": "Ag", "relative_intensity": null, "raman_active": true, "kinetic_energy": "Se 57%, O 27%", "motion": "shifts SeO₃ groups"}, {"frequency_cm-1": 116, "symmetry": "Bg", "relative_intensity": null, "raman_active": true, "kinetic_energy": "Se 50%, O 41%"}, {"frequency_cm-1": 116, "symmetry": "Ag", "relative_intensity": null, "raman_active": true, "kinetic_energy": "Se 54%, O 29%", "motion": "shifts SeO₃ groups"}, {"frequency_cm-1": 119, "symmetry": "Au (∥ b)", "relative_intensity": 0, "raman_active": false, "kinetic_energy": "O 62%, Se 31%", "motion": "turns SeO₃ groups"}, {"frequency_cm-1": 123, "symmetry": "Bg", "relative_intensity": null, "raman_active": true, "kinetic_energy": "Se 41%, O 36%, Ga 22%"}, {"frequency_cm-1": 128, "symmetry": "Ag", "relative_intensity": null, "raman_active": true, "kinetic_energy": "Se 49%, O 23%, Ga 19%", "motion": "shifts SeO₃ groups"}, {"frequency_cm-1": 138, "symmetry": "Ag", "relative_intensity": null, "raman_active": true, "kinetic_energy": "Se 71%, O 24%", "motion": "shifts SeO₃ groups"}, {"frequency_cm-1": 139, "symmetry": "Bu (⊥ b)", "relative_intensity": 0, "raman_active": false, "kinetic_energy": "Se 66%, O 20%", "motion": "shifts SeO₃ groups"}, {"frequency_cm-1": 153, "symmetry": "Ag", "relative_intensity": null, "raman_active": true, "kinetic_energy": "Se 68%, O 24%", "motion": "shifts SeO₃ groups"}, {"frequency_cm-1": 154, "symmetry": "Bu (⊥ b)", "relative_intensity": 0, "raman_active": false, "kinetic_energy": "Se 66%, O 26%", "motion": "shifts SeO₃ groups"}, {"frequency_cm-1": 158, "symmetry": "Bg", "relative_intensity": null, "raman_active": true, "kinetic_energy": "O 70%, Se 30%", "motion": "turns SeO₃ groups"}, {"frequency_cm-1": 163, "symmetry": "Au (∥ b)", "relative_intensity": 0, "raman_active": false, "kinetic_energy": "O 88%", "motion": "turns SeO₃ groups"}, {"frequency_cm-1": 166, "symmetry": "Au (∥ b)", "relative_intensity": 0, "raman_active": false, "kinetic_energy": "O 93%", "motion": "turns SeO₃ groups"}, {"frequency_cm-1": 173, "symmetry": "Ag", "relative_intensity": null, "raman_active": true, "kinetic_energy": "Se 66%, O 17%, Ga 17%", "motion": "shifts SeO₃ groups"}, {"frequency_cm-1": 174, "symmetry": "Bg", "relative_intensity": null, "raman_active": true, "kinetic_energy": "O 87%", "motion": "turns SeO₃ groups"}, {"frequency_cm-1": 175, "symmetry": "Ag", "relative_intensity": null, "raman_active": true, "kinetic_energy": "Se 63%, Ga 19%, O 18%", "motion": "shifts SeO₃ groups"}, {"frequency_cm-1": 177, "symmetry": "Bu (⊥ b)", "relative_intensity": 0, "raman_active": false, "kinetic_energy": "Se 69%, O 23%", "motion": "shifts SeO₃ groups"}, {"frequency_cm-1": 185, "symmetry": "Bu (⊥ b)", "relative_intensity": 0, "raman_active": false, "kinetic_energy": "Ga 47%, Se 34%, O 18%"}, {"frequency_cm-1": 190, "symmetry": "Ag", "relative_intensity": null, "raman_active": true, "kinetic_energy": "Ga 63%, Se 19%, O 18%"}, {"frequency_cm-1": 204, "symmetry": "Bg", "relative_intensity": null, "raman_active": true, "kinetic_energy": "Ga 46%, O 39%"}, {"frequency_cm-1": 206, "symmetry": "Au (∥ b)", "relative_intensity": 0, "raman_active": false, "kinetic_energy": "O 94%", "motion": "turns SeO₃ groups"}, {"frequency_cm-1": 211, "symmetry": "Bu (⊥ b)", "relative_intensity": 3, "raman_active": false, "kinetic_energy": "Ga 46%, Se 32%, O 21%"}, {"frequency_cm-1": 218, "symmetry": "Au (∥ b)", "relative_intensity": 0, "raman_active": false, "kinetic_energy": "O 42%, Ga 38%, Se 20%"}, {"frequency_cm-1": 224, "symmetry": "Au (∥ b)", "relative_intensity": 16, "raman_active": false, "kinetic_energy": "Ga 61%, O 26%"}, {"frequency_cm-1": 227, "symmetry": "Bg", "relative_intensity": null, "raman_active": true, "kinetic_energy": "Ga 47%, O 45%"}, {"frequency_cm-1": 229, "symmetry": "Ag", "relative_intensity": null, "raman_active": true, "kinetic_energy": "Ga 56%, O 31%"}, {"frequency_cm-1": 234, "symmetry": "Bu (⊥ b)", "relative_intensity": 9, "raman_active": false, "kinetic_energy": "Ga 52%, O 28%, Se 20%"}, {"frequency_cm-1": 235, "symmetry": "Au (∥ b)", "relative_intensity": 2, "raman_active": false, "kinetic_energy": "O 85%", "motion": "turns SeO₃ groups"}, {"frequency_cm-1": 237, "symmetry": "Bg", "relative_intensity": null, "raman_active": true, "kinetic_energy": "O 75%, Ga 21%", "motion": "turns SeO₃ groups"}, {"frequency_cm-1": 239, "symmetry": "Ag", "relative_intensity": null, "raman_active": true, "kinetic_energy": "O 58%, Se 25%, Ga 16%"}, {"frequency_cm-1": 255, "symmetry": "Au (∥ b)", "relative_intensity": 6, "raman_active": false, "kinetic_energy": "O 87%", "motion": "turns SeO₃ groups"}, {"frequency_cm-1": 256, "symmetry": "Bg", "relative_intensity": null, "raman_active": true, "kinetic_energy": "O 95%", "motion": "turns SeO₃ groups"}, {"frequency_cm-1": 259, "symmetry": "Bu (⊥ b)", "relative_intensity": 22, "raman_active": false, "kinetic_energy": "O 78%"}, {"frequency_cm-1": 268, "symmetry": "Au (∥ b)", "relative_intensity": 2, "raman_active": false, "kinetic_energy": "O 94%", "motion": "turns SeO₃ groups"}, {"frequency_cm-1": 276, "symmetry": "Au (∥ b)", "relative_intensity": 19, "raman_active": false, "kinetic_energy": "O 82%"}, {"frequency_cm-1": 279, "symmetry": "Bu (⊥ b)", "relative_intensity": 9, "raman_active": false, "kinetic_energy": "Ga 60%, Se 23%, O 17%"}, {"frequency_cm-1": 289, "symmetry": "Bu (⊥ b)", "relative_intensity": 16, "raman_active": false, "kinetic_energy": "O 78%, Ga 18%"}, {"frequency_cm-1": 291, "symmetry": "Ag", "relative_intensity": null, "raman_active": true, "kinetic_energy": "O 73%, Ga 22%", "motion": "turns SeO₃ groups"}, {"frequency_cm-1": 308, "symmetry": "Ag", "relative_intensity": null, "raman_active": true, "kinetic_energy": "O 76%, Ga 22%", "motion": "turns SeO₃ groups"}, {"frequency_cm-1": 309, "symmetry": "Bg", "relative_intensity": null, "raman_active": true, "kinetic_energy": "O 94%"}, {"frequency_cm-1": 310, "symmetry": "Bg", "relative_intensity": null, "raman_active": true, "kinetic_energy": "O 94%"}, {"frequency_cm-1": 316, "symmetry": "Bu (⊥ b)", "relative_intensity": 2, "raman_active": false, "kinetic_energy": "O 80%, Ga 19%"}, {"frequency_cm-1": 318, "symmetry": "Ag", "relative_intensity": null, "raman_active": true, "kinetic_energy": "O 68%, Ga 28%"}, {"frequency_cm-1": 320, "symmetry": "Au (∥ b)", "relative_intensity": 2, "raman_active": false, "kinetic_energy": "O 95%", "motion": "bends SeO₃ groups"}, {"frequency_cm-1": 332, "symmetry": "Bg", "relative_intensity": null, "raman_active": true, "kinetic_energy": "O 93%", "motion": "bends SeO₃ groups"}, {"frequency_cm-1": 339, "symmetry": "Bu (⊥ b)", "relative_intensity": 1, "raman_active": false, "kinetic_energy": "O 90%", "motion": "bends SeO₃ groups"}, {"frequency_cm-1": 339, "symmetry": "Ag", "relative_intensity": null, "raman_active": true, "kinetic_energy": "O 80%", "motion": "bends SeO₃ groups"}, {"frequency_cm-1": 373, "symmetry": "Ag", "relative_intensity": null, "raman_active": true, "kinetic_energy": "O 78%"}, {"frequency_cm-1": 378, "symmetry": "Bu (⊥ b)", "relative_intensity": 2, "raman_active": false, "kinetic_energy": "O 82%"}, {"frequency_cm-1": 384, "symmetry": "Bg", "relative_intensity": null, "raman_active": true, "kinetic_energy": "O 93%", "motion": "bends SeO₃ groups"}, {"frequency_cm-1": 385, "symmetry": "Ag", "relative_intensity": null, "raman_active": true, "kinetic_energy": "O 87%", "motion": "bends SeO₃ groups"}, {"frequency_cm-1": 393, "symmetry": "Au (∥ b)", "relative_intensity": 0, "raman_active": false, "kinetic_energy": "O 95%", "motion": "bends SeO₃ groups"}, {"frequency_cm-1": 397, "symmetry": "Ag", "relative_intensity": null, "raman_active": true, "kinetic_energy": "O 80%", "motion": "bends SeO₃ groups"}, {"frequency_cm-1": 432, "symmetry": "Bg", "relative_intensity": null, "raman_active": true, "kinetic_energy": "O 87%", "motion": "bends SeO₃ groups"}, {"frequency_cm-1": 435, "symmetry": "Au (∥ b)", "relative_intensity": 0, "raman_active": false, "kinetic_energy": "O 87%", "motion": "bends SeO₃ groups"}, {"frequency_cm-1": 441, "symmetry": "Bg", "relative_intensity": null, "raman_active": true, "kinetic_energy": "O 84%", "motion": "stretches Ga–O"}, {"frequency_cm-1": 445, "symmetry": "Bu (⊥ b)", "relative_intensity": 1, "raman_active": false, "kinetic_energy": "O 93%", "motion": "bends SeO₃ groups"}, {"frequency_cm-1": 447, "symmetry": "Au (∥ b)", "relative_intensity": 2, "raman_active": false, "kinetic_energy": "O 86%", "motion": "stretches Ga–O"}, {"frequency_cm-1": 449, "symmetry": "Bu (⊥ b)", "relative_intensity": 0, "raman_active": false, "kinetic_energy": "O 93%", "motion": "bends SeO₃ groups"}, {"frequency_cm-1": 468, "symmetry": "Bu (⊥ b)", "relative_intensity": 5, "raman_active": false, "kinetic_energy": "O 77%, Se 17%", "motion": "bends SeO₃ groups"}, {"frequency_cm-1": 469, "symmetry": "Ag", "relative_intensity": null, "raman_active": true, "kinetic_energy": "O 76%, Se 18%", "motion": "bends SeO₃ groups"}, {"frequency_cm-1": 514, "symmetry": "Bu (⊥ b)", "relative_intensity": 32, "raman_active": false, "kinetic_energy": "O 82%, Se 16%", "motion": "bends SeO₃ groups"}, {"frequency_cm-1": 520, "symmetry": "Ag", "relative_intensity": null, "raman_active": true, "kinetic_energy": "O 85%", "motion": "bends SeO₃ groups"}, {"frequency_cm-1": 526, "symmetry": "Bu (⊥ b)", "relative_intensity": 4, "raman_active": false, "kinetic_energy": "O 82%, Se 16%", "motion": "bends SeO₃ groups"}, {"frequency_cm-1": 530, "symmetry": "Ag", "relative_intensity": null, "raman_active": true, "kinetic_energy": "O 79%, Se 17%", "motion": "bends SeO₃ groups"}, {"frequency_cm-1": 543, "symmetry": "Bu (⊥ b)", "relative_intensity": 10, "raman_active": false, "kinetic_energy": "O 79%, Se 15%", "motion": "bends SeO₃ groups"}, {"frequency_cm-1": 561, "symmetry": "Ag", "relative_intensity": null, "raman_active": true, "kinetic_energy": "O 88%", "motion": "bends SeO₃ groups"}, {"frequency_cm-1": 566, "symmetry": "Bu (⊥ b)", "relative_intensity": 6, "raman_active": false, "kinetic_energy": "O 80%", "motion": "bends SeO₃ groups"}, {"frequency_cm-1": 570, "symmetry": "Ag", "relative_intensity": null, "raman_active": true, "kinetic_energy": "O 85%", "motion": "bends SeO₃ groups"}, {"frequency_cm-1": 666, "symmetry": "Au (∥ b)", "relative_intensity": 4, "raman_active": false, "kinetic_energy": "O 81%, Se 19%", "motion": "stretches Se–O antisymmetrically"}, {"frequency_cm-1": 672, "symmetry": "Bg", "relative_intensity": null, "raman_active": true, "kinetic_energy": "O 80%, Se 20%", "motion": "stretches Se–O antisymmetrically"}, {"frequency_cm-1": 681, "symmetry": "Ag", "relative_intensity": null, "raman_active": true, "kinetic_energy": "O 81%, Se 18%", "motion": "stretches Se–O antisymmetrically"}, {"frequency_cm-1": 696, "symmetry": "Au (∥ b)", "relative_intensity": 100, "raman_active": false, "kinetic_energy": "O 82%, Se 18%", "motion": "stretches Se–O antisymmetrically"}, {"frequency_cm-1": 698, "symmetry": "Bg", "relative_intensity": null, "raman_active": true, "kinetic_energy": "O 81%, Se 18%", "motion": "stretches Se–O antisymmetrically"}, {"frequency_cm-1": 699, "symmetry": "Au (∥ b)", "relative_intensity": 9, "raman_active": false, "kinetic_energy": "O 82%, Se 18%", "motion": "stretches Se–O antisymmetrically"}, {"frequency_cm-1": 703, "symmetry": "Bg", "relative_intensity": null, "raman_active": true, "kinetic_energy": "O 81%, Se 18%", "motion": "stretches Se–O antisymmetrically"}, {"frequency_cm-1": 704, "symmetry": "Bu (⊥ b)", "relative_intensity": 89, "raman_active": false, "kinetic_energy": "O 82%, Se 18%", "motion": "stretches Se–O antisymmetrically"}, {"frequency_cm-1": 718, "symmetry": "Au (∥ b)", "relative_intensity": 0, "raman_active": false, "kinetic_energy": "O 82%, Se 18%", "motion": "stretches Se–O antisymmetrically"}, {"frequency_cm-1": 722, "symmetry": "Bg", "relative_intensity": null, "raman_active": true, "kinetic_energy": "O 81%, Se 18%", "motion": "stretches Se–O antisymmetrically"}, {"frequency_cm-1": 722, "symmetry": "Bu (⊥ b)", "relative_intensity": 24, "raman_active": false, "kinetic_energy": "O 85%", "motion": "stretches Se–O antisymmetrically"}, {"frequency_cm-1": 723, "symmetry": "Ag", "relative_intensity": null, "raman_active": true, "kinetic_energy": "O 84%, Se 16%", "motion": "stretches Se–O antisymmetrically"}, {"frequency_cm-1": 748, "symmetry": "Ag", "relative_intensity": null, "raman_active": true, "kinetic_energy": "O 85%", "motion": "stretches Se–O antisymmetrically"}, {"frequency_cm-1": 790, "symmetry": "Bu (⊥ b)", "relative_intensity": 0, "raman_active": false, "kinetic_energy": "O 88%", "motion": "stretches Se–O"}, {"frequency_cm-1": 794, "symmetry": "Ag", "relative_intensity": null, "raman_active": true, "kinetic_energy": "O 89%", "motion": "stretches Se–O"}, {"frequency_cm-1": 794, "symmetry": "Bu (⊥ b)", "relative_intensity": 2, "raman_active": false, "kinetic_energy": "O 86%", "motion": "stretches Se–O"}, {"frequency_cm-1": 803, "symmetry": "Ag", "relative_intensity": null, "raman_active": true, "kinetic_energy": "O 88%", "motion": "stretches Se–O"}, {"frequency_cm-1": 807, "symmetry": "Bu (⊥ b)", "relative_intensity": 0, "raman_active": false, "kinetic_energy": "O 86%", "motion": "stretches Se–O"}, {"frequency_cm-1": 819, "symmetry": "Bu (⊥ b)", "relative_intensity": 3, "raman_active": false, "kinetic_energy": "O 91%", "motion": "stretches Se–O"}, {"frequency_cm-1": 824, "symmetry": "Ag", "relative_intensity": null, "raman_active": true, "kinetic_energy": "O 91%", "motion": "stretches Se–O symmetrically"}, {"frequency_cm-1": 828, "symmetry": "Bu (⊥ b)", "relative_intensity": 2, "raman_active": false, "kinetic_energy": "O 90%", "motion": "stretches Se–O"}, {"frequency_cm-1": 828, "symmetry": "Ag", "relative_intensity": null, "raman_active": true, "kinetic_energy": "O 91%", "motion": "stretches Se–O"}, {"frequency_cm-1": 852, "symmetry": "Bu (⊥ b)", "relative_intensity": 2, "raman_active": false, "kinetic_energy": "O 92%", "motion": "stretches Se–O"}, {"frequency_cm-1": 855, "symmetry": "Ag", "relative_intensity": null, "raman_active": true, "kinetic_energy": "O 91%", "motion": "stretches Se–O"}]}, "structure": {"cell": {"a": 13.901, "b": 5.495, "c": 18.398, "beta": 107.7}, "sites": [["Cs", "2a", 0, 0, 0], ["Cs", "2d", 0, 0.5, 0.5], ["Cs", "4i", 0.0495, 0, 0.7073], ["Ga", "4i", 0.299, 0, 0.6347], ["Ga", "4i", 0.3433, 0, 0.1279], ["Se", "4i", 0.2061, 0, 0.4543], ["Se", "4i", 0.2359, 0, 0.9445], ["Se", "4i", 0.2418, 0, 0.2666], ["Se", "4i", 0.4454, 0, 0.8196], ["O", "4i", 0.1799, 0, 0.5396], ["O", "4i", 0.346, 0, 0.018], ["O", "4i", 0.3449, 0, 0.2355], ["O", "4i", 0.4207, 0, 0.7229], ["O", "8j", 0.0344, 0.2763, 0.8479], ["O", "8j", 0.1332, 0.242, 0.4109], ["O", "8j", 0.2258, 0.2595, 0.6721], ["O", "8j", 0.2429, 0.26, 0.1076]], "relaxed_in": "r²SCAN", "starting_structure": "a measured one from the Crystallography Open Database"}, "ground_state": {"method": "r²SCAN", "program": "dft", "energy_above_hull_meV_per_atom": 0, "magnetic_order": "none"}, "notes_on_the_results": {"notes": ["The second strongest line, at 704 cm⁻¹, is 89% as strong as the strongest, so a small error could make them change places.", "The Born charges, as means over directions and each element's atoms, are 1.36 for Cs, 3.56 for Ga, 2.53 for Se and −1.66 for O. A line's dipole needn't follow from the mean Born charges, since their principal values run from 1.10 to 1.75 for Cs, from 2.70 to 4.42 for Ga, from 1.30 to 3.56 for Se and from −3.22 to −0.89 for O.", "The lowest vibration at Γ, at 16 cm⁻¹, is too near zero to tell whether the crystal would distort."]}, "run_times": {"this_property": ["r²SCAN DFPT Γ-point phonons, permittivity and Born charges with their ground state (40 atoms, 15 k-points, further k-points of its own for the field's response): 4.0 min on 16 vCPUs (Intel Xeon)."]}}